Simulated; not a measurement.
{"formula": "BaDyCo4O7", "space_group": "Cmc2_1", "property": "magnetic ordering temperature, exchange couplings and magnons", "method": {"name": "r²SCAN linear response, with a classical Monte Carlo", "program": "Our DFT code and UppASD 6.0.2", "known_error": "On insulators it came within a fifth of the measured ordering temperature for 10 of 16 in our first test, but within a quarter for only 3 of 11 in a second, where it gave 0.5 to 5 times the measured one."}, "notes": ["These values belong to the calculated collinear order, which may well not be the real one, and another order would have others.", "The spins are turned slightly, with all the electrons free to relax, and the energy is mapped on E = −Σ J e·e over pairs of unit vectors, so a positive J favours parallel spins.", "The response is on a k-mesh of 54 points, with 532 empty bands and a smearing of 0.05 eV.", "The response leaves out the U with which the crystal was relaxed.", "The model leaves out anisotropy, which can hold a collinear order against a small gain.", "The Curie–Weiss temperature is much rougher than an ordering temperature, and can have the wrong sign where couplings compete.", "The spins' sizes are as our DFT code shares out the whole cell's spin among its atoms, which gives them much of what they induce around them.", "A coupling's neighbours are the number of such pairs that an atom of its first site has, on average.", "An element's sites are numbered as they come in the structure.", "The remaining notes are on the crystal's structure and ground state.", "Dy is calculated as trivalent, with its 4f electrons held in the core, so their moment and levels are left out. Its PAW file is pslibrary's, regenerated with an added f projector that was set by agreement with VASP.", "In our tests on oxides, the gap in r²SCAN with a U missed measured ones by 0.5 eV on average, and was about as often too wide as too narrow.", "r²SCAN+U can choose the wrong magnetic order, or give one to a crystal that really has none.", "With a U, an order of the d orbitals can distort a crystal far more than it really does."], "caution": "Some of these results are doubtful; see the notes after them.", "structure": {"cell": {"a": 6.335, "b": 10.941, "c": 10.29}, "sites": [["Ba", "4a", 0, 0.1832, 0], ["Dy", "4a", 0, 0.1533, 0.3688], ["Co", "4a", 0, 0.3411, 0.6764], ["Co", "4a", 0, 0.4984, 0.4388], ["Co", "8b", 0.2458, 0.098, 0.6917], ["O", "4a", 0, 0.0327, 0.7812], ["O", "4a", 0, 0.3352, 0.4851], ["O", "4a", 0, 0.4923, 0.2556], ["O", "8b", 0.2299, 0.4118, 0.0014], ["O", "8b", 0.235, 0.2286, 0.2298]], "relaxed_in": "r²SCAN+U (U = 2.3 eV on Co)", "starting_structure": "a calculated one from the Materials Project"}, "values": {"neel_temperature_without_4f_moments_K": null, "mean_field_temperature_without_4f_moments_K": null, "curie_weiss_temperature_without_4f_moments_K": -380, "model_keeps_the_order": false, "magnon_bandwidth_meV": null, "mean_spins_as_shares_of_the_whole_spin_μB": {"Co2": 3.36, "Co3": 2.79, "Co1": 2.67}, "chief_couplings": [{"pair": "Co2–Co1", "distance_Å": 2.99, "neighbours": 1, "spins": "opposed", "J_meV": -24.9}, {"pair": "Co2–Co1", "distance_Å": 3.22, "neighbours": 1, "spins": "opposed", "J_meV": -27.7}, {"pair": "Co3–Co1", "distance_Å": 3.09, "neighbours": 1, "spins": "opposed", "J_meV": -21.3}, {"pair": "Co3–Co3", "distance_Å": 3.11, "neighbours": 1, "spins": "parallel", "J_meV": -13.6}, {"pair": "Co3–Co3", "distance_Å": 3.22, "neighbours": 1, "spins": "parallel", "J_meV": -19.1}, {"pair": "Co2–Co3", "distance_Å": 3.19, "neighbours": 2, "spins": "opposed", "J_meV": -12.7}, {"pair": "Co2–Co3", "distance_Å": 3.25, "neighbours": 2, "spins": "opposed", "J_meV": -11.5}]}, "ground_state": {"method": "r²SCAN+U", "program": "our DFT code", "energy_above_hull_meV_per_atom": 11, "magnetic_order_without_4f_moments": "antiferromagnetic"}, "notes_on_the_results": {"notes": ["In this calculation it is an insulator, with a gap of 0.15 eV. That is judged on a k-mesh, between whose points so narrow a gap may close. The moments on O4 (0.11 μB), O2 (0.12 μB) and O1 (0.15 μB) count as induced, and not as spins. The 4f spins of Dy are left out, since those electrons are held in the core. So these results are for the other spins alone. In the real crystal the 4f spins couple to those, which can change the order, its temperature and its magnons, most where the other spins' own couplings are weak.", "All of one atom's couplings add up to: Co2 +110, Co3 +6.91, Co1 +79.0 meV. In such a sum each counts as positive where it favours this order. The model fades them out between 7 and 14 Å, and each sum is of the faded ones, though the chief couplings are given whole. In the model, parallel spins lie 75 meV per spin above this order, with the structure held.", "Cooled in UppASD, the model ends in a spiral or canted state, 3.4 meV per spin below this order. That gain is 11.8% of the cooled state's energy. In that state the Co2–Co3 pairs at 3.19 Å that are opposed in this order have a mean cosine of −0.46, and the Co3–Co3 pairs at 3.22 Å that are parallel in this order have a mean cosine of −0.58.", "In a classical Monte Carlo (UppASD) the cooled state orders at 82 K, against 274 K in mean field. Since that state isn't the collinear order that was calculated, neither of its temperatures is given as a value. Couplings from small turns may not hold so far from the calculated order, so they suggest only that turning some spins would lower it.", "With the same couplings, quantum spins that all had one S would have mean-field and Curie–Weiss temperatures (S + 1)/S times as large as these classical ones. But the model's moments differ in size, and if the real spins do too, no such factor holds.", "The remaining notes are on the crystal's structure and ground state.", "The crystal's relaxation began in space group P6_3mc with 26 atoms in the primitive cell, and didn't keep that symmetry."]}, "run_times": {"this_property": ["Our DFT code, r²SCAN single point (52 atoms, 24 k-points, spin-polarised, light settings): 83 s on 16 vCPUs (AMD EPYC).", "Our DFT code, r²SCAN single point with exchange couplings (52 atoms, 54 k-points, spin-polarised): 69 min on 32 vCPUs (AMD EPYC).", "UppASD, classical Heisenberg Monte Carlo temperature scan with the model's ground state (16 spins and 2,084 couplings per cell, supercells of some thousands of spins): 46 s on 16 vCPUs (AMD EPYC).", "Together these used 37 vCPU-hours."]}}